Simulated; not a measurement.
{"formula": "Ba5AlRu2O11", "space_group": "Pnma", "property": "electric field gradients and quadrupole couplings", "method": {"name": "r²SCAN", "program": "dft", "known_error": "In our tests on 74 crystals, none a known magnet or with a U, 83 quadrupole couplings lay typically 10% from the measured ones, but small ones can be far off, and in four salts with nearly degenerate d orbitals Fe's Mössbauer splittings were mostly 1.6 to 3 times too large."}, "notes": ["The gradients are for atoms at rest. Vzz is the tensor's principal value of largest size. A coupling is the size of eQVzz/h, for the isotope's tabulated quadrupole moment Q (Stone, IAEA, INDC(NDS)-0833, 2021). A site's number counts its element's sites in the structure's order.", "The gradients are those of the magnetic state, whose order, uneven filling of the orbitals or slight distortion can give a site a gradient or an asymmetry that the structure's symmetry forbids. Where it makes a site's atoms differ, the largest is given. An NQR line leaves out the hyperfine field of that order, which would split it.", "The remaining notes are on the crystal's structure and ground state.", "r²SCAN can choose the wrong magnetic order, or give one to a crystal that really has none."], "caution": "Some of these results are doubtful; see the notes after them.", "values": {"sites": {"Ba1": {"Vzz_1e21_V_per_m2": 5.37, "asymmetry": 0.14, "isotope": "137Ba", "quadrupole_coupling_size_MHz": 30.6, "highest_NQR_line_MHz": 15.4}, "Ba2": {"Vzz_1e21_V_per_m2": 10.1, "asymmetry": 0.71, "isotope": "137Ba", "quadrupole_coupling_size_MHz": 57.7, "highest_NQR_line_MHz": 31.2}, "Ba3": {"Vzz_1e21_V_per_m2": -4.04, "asymmetry": 0.0, "isotope": "137Ba", "quadrupole_coupling_size_MHz": 23.1, "highest_NQR_line_MHz": 11.5}, "Ba4": {"Vzz_1e21_V_per_m2": -19.1, "asymmetry": 0.35, "isotope": "137Ba", "quadrupole_coupling_size_MHz": 109, "highest_NQR_line_MHz": 55.5}, "Ba5": {"Vzz_1e21_V_per_m2": 6.38, "asymmetry": 0.67, "isotope": "137Ba", "quadrupole_coupling_size_MHz": 36.4, "highest_NQR_line_MHz": 19.5}, "Al": {"Vzz_1e21_V_per_m2": -1.55, "asymmetry": 0.7, "Vzz_axis": "at 35° to its shortest bond (to O)", "isotope": "27Al", "quadrupole_coupling_size_MHz": 5.51, "highest_NQR_line_MHz": 1.53}, "Ru1": {"Vzz_1e21_V_per_m2": -1.96, "asymmetry": 0.85, "isotope": "101Ru", "quadrupole_coupling_size_MHz": 21.8, "highest_NQR_line_MHz": 5.9}, "Ru2": {"Vzz_1e21_V_per_m2": 11.1, "asymmetry": 0.03, "isotope": "101Ru", "quadrupole_coupling_size_MHz": 123, "highest_NQR_line_MHz": 36.9}, "O1": {"Vzz_1e21_V_per_m2": 6.82, "asymmetry": 0.22, "isotope": "17O", "quadrupole_coupling_size_MHz": 4.22, "highest_NQR_line_MHz": 1.25}, "O2": {"Vzz_1e21_V_per_m2": -1.14, "asymmetry": 0.82, "isotope": "17O", "quadrupole_coupling_size_MHz": 0.708, "highest_NQR_line_MHz": 0.193}, "O3": {"Vzz_1e21_V_per_m2": -0.69, "asymmetry": 0.53, "isotope": "17O", "quadrupole_coupling_size_MHz": 0.427, "highest_NQR_line_MHz": 0.122}, "O4": {"Vzz_1e21_V_per_m2": 3.52, "asymmetry": 0.1, "isotope": "17O", "quadrupole_coupling_size_MHz": 2.18, "highest_NQR_line_MHz": 0.652}, "O5": {"Vzz_1e21_V_per_m2": -4.77, "asymmetry": 0.32, "isotope": "17O", "quadrupole_coupling_size_MHz": 2.95, "highest_NQR_line_MHz": 0.869}, "O6": {"Vzz_1e21_V_per_m2": -6.7, "asymmetry": 0.35, "isotope": "17O", "quadrupole_coupling_size_MHz": 4.15, "highest_NQR_line_MHz": 1.22}, "O7": {"Vzz_1e21_V_per_m2": 6.29, "asymmetry": 0.1, "isotope": "17O", "quadrupole_coupling_size_MHz": 3.9, "highest_NQR_line_MHz": 1.17}, "O8": {"Vzz_1e21_V_per_m2": 6.76, "asymmetry": 0.18, "isotope": "17O", "quadrupole_coupling_size_MHz": 4.18, "highest_NQR_line_MHz": 1.25}}}, "structure": {"cell": {"a": 18.844, "b": 5.803, "c": 11.041}, "sites": [["Ba", "4c", 0.027, 0.25, 0.1074], ["Ba", "4c", 0.068, 0.25, 0.4697], ["Ba", "4c", 0.2502, 0.25, 0.8718], ["Ba", "4c", 0.327, 0.25, 0.5481], ["Ba", "4c", 0.3616, 0.25, 0.1913], ["Al", "4c", 0.189, 0.25, 0.238], ["Ru", "4c", 0.0676, 0.25, 0.7918], ["Ru", "4c", 0.4349, 0.25, 0.7967], ["O", "4c", 0.1496, 0.25, 0.6892], ["O", "4c", 0.2297, 0.25, 0.0958], ["O", "4c", 0.2498, 0.25, 0.3563], ["O", "4c", 0.406, 0.25, 0.9587], ["O", "4c", 0.4704, 0.25, 0.6232], ["O", "8d", 0.0149, 0.0198, 0.68], ["O", "8d", 0.1001, 0.014, 0.8948], ["O", "8d", 0.1364, 0.0009, 0.2509]], "relaxed_in": "r²SCAN", "starting_structure": "a calculated one from the Materials Project"}, "ground_state": {"method": "r²SCAN", "program": "dft", "energy_above_hull_meV_per_atom": 0, "magnetic_order": "antiferromagnetic"}, "notes_on_the_results": {"notes": ["By Löwdin's projections, Al's p orbital along the axis of Vzz holds 0.46 electrons, and the two across it 0.46 each on average. These counts move charge from anions to cations, so they compare only between sites with like neighbours, and to about 0.03 electron. In our tests an imbalance of under 0.2 electron followed the gradient poorly.", "Where the asymmetry is near 1, Vzz's sign and axis say little.", "The remaining notes are on the crystal's structure and ground state.", "Without a U, the gap in r²SCAN of a compound with moments on an open d shell can be several times too narrow.", "The ground state leaves out spin–orbit coupling, which is strong on Ru, and can change or remove the moments, and with them the order and any gap."]}, "run_times": {"this_property": ["r²SCAN single point with electric field gradients (152 atoms, 18 k-points, spin-polarised): 11 min on 16 vCPUs (Intel Xeon).", "r²SCAN single point (152 atoms, 18 k-points, spin-polarised): 7.1 min on 16 vCPUs (AMD EPYC).", "Together these used 4.7 vCPU-hours."]}}